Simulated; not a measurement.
{"formula": "TiRhIn", "space_group": "P-62m", "property": "orbital make-up of the electronic states", "method": {"name": "r²SCAN, with Löwdin's projections of the states", "program": "our DFT code", "known_error": "In our tests on 61 crystals, our DFT code and VASP agreed within 0.05 eV on a centre and 1 point on a share nine times in ten, but another choice of orbitals often changes a share by 10 to 60% of itself, and typically moves a centre by 0.1 eV, or by 0.3 for an early metal's d and 0.7 for a metal's p."}, "notes": ["Our DFT code projects the states on free atoms' orbitals, made orthogonal by Löwdin's method, and our own script averages over energy, so counts and shares are approximate.", "A shell's centre is the mean energy of the middle 80% of its filled states, over all its element's atoms, and its marks are the means around their 10% and 90% points. Its count includes its share of the bonds, so a formally empty shell has one too.", "Energies are from the Fermi level, and states are counted down to −12 eV, or −17 for Ti 3d, In 5s and In 5p. A shell may have gaps between its marks, so its centre is a mean and needn't be a level. Weight in a distant band can pull a mark far out, and the centre too.", "Densities of states are of both spins, and are converged to about 5%, except beside narrow peaks and in dips. Those at the Fermi level are averaged over about 0.1 eV, so beside a steep edge they take in its tail.", "The rest of the states lies in shells that aren't named, such as most elements' outer s, or in no orbital, as between the atoms. Most metals' empty p shells aren't projected on, so their neighbours' counts and shares take in part of that weight.", "These states are calculated without spin–orbit coupling, which would split In 5p."], "caution": "The crystal's structure or ground state is in some doubt; see the notes after the results.", "structure": {"cell": {"a": 7.583, "c": 3.049}, "sites": [["Ti", "3f", 0.3808, 0, 0], ["Rh", "1a", 0, 0, 0], ["Rh", "2d", "1/3", "2/3", 0.5], ["In", "3g", 0.7102, 0, 0.5]], "relaxed_in": "r²SCAN", "starting_structure": "a calculated one from the Alexandria database"}, "values": {"filled_shells": {"Ti 3d": {"electrons_per_atom": 2.8, "centre_eV": -1.71, "lower_mark_eV": -4.2, "upper_mark_eV": -0.2}, "Rh 4d": {"electrons_per_atom": 8.3, "centre_eV": -2.68, "lower_mark_eV": -4.1, "upper_mark_eV": -1.4}, "In 5s": {"electrons_per_atom": 1.1, "centre_eV": -6.4, "lower_mark_eV": -8.4, "upper_mark_eV": -2.3}, "In 5p": {"electrons_per_atom": 2.4, "centre_eV": -3.02, "lower_mark_eV": -6.3, "upper_mark_eV": -0.5}}, "states_at_the_fermi_level_per_eV_per_atom": 0.35, "mean_states_per_eV_per_atom_in_ranges_from_the_fermi_level": {"−1.5 to 0 eV": 0.7, "−0.3 to 0 eV": 0.67, "0 to 0.3 eV": 0.35, "0 to 1.5 eV": 0.96}, "shares_at_the_fermi_level_percent": {"Ti 3d": 60, "In 5p": 18, "Rh 4d": 15, "In 5s": 1, "the rest": 7}, "states_at_the_fermi_level_per_eV_per_atom_of_its_element": {"Ti 3d": 0.64, "Rh 4d": 0.16, "In 5s": 0.007, "In 5p": 0.19}}, "ground_state": {"method": "r²SCAN", "program": "our DFT code", "energy_above_hull_meV_per_atom": 83, "magnetic_order": "ferromagnetic", "kind_of_order_is_decided_in_this_method": false}, "notes_on_the_results": {"notes": ["Within 1.5 eV of the Fermi level the density of states, per eV and atom and averaged over about 0.1 eV, is highest (1.93) at +1.35 eV. Within 1.5 eV of the Fermi level it is lowest (0.30) at +0.10 eV.", "The remaining notes are on the crystal's structure and ground state.", "The magnetic order is undecided, since the lowest states are too close to rank with confidence. DFT often gives a metal weak moments that the real one lacks, so this one's may not be real.", "In its magnetic order, a distortion strains the crystal by up to 1.6% and shifts atoms by up to 0.05 Å, which is averaged out in the structure that is given."]}, "run_times": {"this_property": ["Our DFT code, r²SCAN single point with density of states (9 atoms, 432 k-points, 2,100-point k-mesh for the density of states, spin-polarised): 2.5 min on 16 vCPUs (Intel Xeon)."]}}